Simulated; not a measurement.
{"formula": "Mg8Au2In", "space_group": "C2/m", "property": "Mössbauer parameters", "of": {"nucleus": "197Au"}, "method": {"name": "r²SCAN", "program": "dft", "known_error": "Those of linear gold(I) were 11 to 38% too small, and those of square-planar gold(III) up to 1.9 mm/s off, most of all where the measured one is near zero."}, "notes": ["Spin–orbit coupling is left out, which can move the gradients at and beside Au and In. In our tests it moved some heavy elements' by next to nothing, and Bi's in Bi₂Se₃ by over half.", "The line was fitted to shifts from −1.47 to +2.45 mm/s, so one outside that range may be further off."], "structure": {"cell": {"a": 8.091, "b": 12.392, "c": 5.001, "beta": 106.25}, "sites": [["Mg", "4g", 0, 0.2425, 0], ["Mg", "4i", 0.3883, 0, 0.2003], ["Mg", "8j", 0.1969, 0.1265, 0.5858], ["Au", "4h", 0, 0.3126, 0.5], ["In", "2a", 0, 0, 0]], "relaxed_in": "r²SCAN", "starting_structure": "a calculated one from the Alexandria database"}, "values": {"sites": {"Au": {"isomer_shift_mm_per_s": null, "quadrupole_splitting_mm_per_s": 1.17, "Vzz_1e21_V_per_m2": 10.6, "asymmetry": 0.52, "Vzz_axis": "at 68° to its shortest bond (to Mg)"}}}, "ground_state": {"method": "r²SCAN", "program": "dft", "energy_above_hull_meV_per_atom": 69, "magnetic_order": "none"}, "notes_on_the_results": {"notes": ["The parameters are for atoms at rest. Velocities are for the γ ray of 77.3 keV. The splitting has the sign of eQVzz, for the ground level's tabulated quadrupole moment Q of +547 mb (Stone, IAEA, INDC(NDS)-0833, 2021).", "At Au the isomer shift comes out as +6.26 mm/s.", "By Löwdin's projections in the DFT code, Au's d orbitals hold 9.84 electrons, and dxy + dx²−y² − (dxz + dyz)/2 − dz² is −0.02, with z along the axis of Vzz. These counts move charge from anions to cations, so they compare only between sites with like neighbours, and to about 0.03 electron. A positive imbalance makes Vzz more positive, but uneven p orbitals, which aren't counted, often outweigh it.", "The isomer shift is against a source in Pt, from the density at the nucleus by a straight line that is fitted to the measured shifts of 12 sites. It misses those by nearly a fifth of their range, so the shift isn't given as a value."]}, "run_times": {"this_property": ["r²SCAN single point with electric field gradients (11 atoms, 896 k-points): 3.1 min on 4 vCPUs (Intel Xeon).", "r²SCAN single point with electric field gradients on a coarser k-mesh as a check (11 atoms, 360 k-points): 80 s on 4 vCPUs (Intel Xeon).", "r²SCAN single point (11 atoms, 360 k-points): 8 s on 16 vCPUs (AMD EPYC).", "Together these used 20 vCPU-minutes."]}}